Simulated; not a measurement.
{"formula": "Ni3RhGe4", "space_group": "Pm", "property": "electric field gradients and quadrupole couplings", "method": {"name": "r²SCAN", "program": "our DFT code", "known_error": "In our tests on 74 crystals, 83 quadrupole couplings of various elements lay typically 10% from the measured ones, and within 25% four times in five, though small ones can be far off."}, "notes": ["The gradients are for atoms at rest. Vzz is the tensor's principal value of largest size. A coupling is the size of eQVzz/h, for the isotope's tabulated quadrupole moment Q (Stone, IAEA, INDC(NDS)-0833, 2021). A site's number counts its element's sites in the structure's order."], "caution": "Some of these results are doubtful; see the notes after them.", "structure": {"cell": {"a": 5.405, "b": 3.414, "c": 5.981, "beta": 90}, "sites": [["Ni", "1a", 0, 0, 0], ["Ni", "1a", 0.4945, 0, 0.8931], ["Ni", "1b", 0.5049, 0.5, 0.5072], ["Rh", "1b", 0.0038, 0.5, 0.3881], ["Ge", "1a", 0.3174, 0, 0.275], ["Ge", "1a", 0.8054, 0, 0.6251], ["Ge", "1b", 0.1924, 0.5, 0.7808], ["Ge", "1b", 0.69, 0.5, 0.1074]], "relaxed_in": "r²SCAN", "starting_structure": "a calculated one from the Open Quantum Materials Database"}, "values": {"sites": {"Ni1": {"Vzz_1e21_V_per_m2": -1.36, "asymmetry": 0.91, "isotope": "61Ni", "quadrupole_coupling_size_MHz": 5.33, "highest_NQR_line_MHz": 3.01}, "Ni2": {"Vzz_1e21_V_per_m2": -2.13, "asymmetry": 0.75, "isotope": "61Ni", "quadrupole_coupling_size_MHz": 8.35, "highest_NQR_line_MHz": 4.55}, "Ni3": {"Vzz_1e21_V_per_m2": -2.16, "asymmetry": 0.41, "isotope": "61Ni", "quadrupole_coupling_size_MHz": 8.45, "highest_NQR_line_MHz": 4.34}, "Rh": {"Vzz_1e21_V_per_m2": -3.15, "asymmetry": 0.98}, "Ge1": {"Vzz_1e21_V_per_m2": -4.28, "asymmetry": 0.42, "Vzz_axis": "towards a neighbouring Ni", "isotope": "73Ge", "quadrupole_coupling_size_MHz": 20.3, "highest_NQR_line_MHz": 3.33}, "Ge2": {"Vzz_1e21_V_per_m2": -7.78, "asymmetry": 0.58, "Vzz_axis": "towards a neighbouring Ni", "isotope": "73Ge", "quadrupole_coupling_size_MHz": 36.9, "highest_NQR_line_MHz": 5.97}, "Ge3": {"Vzz_1e21_V_per_m2": -6.2, "asymmetry": 0.54, "Vzz_axis": "towards a neighbouring Ni", "isotope": "73Ge", "quadrupole_coupling_size_MHz": 29.4, "highest_NQR_line_MHz": 4.78}, "Ge4": {"Vzz_1e21_V_per_m2": -9.9, "asymmetry": 0.67, "Vzz_axis": "towards a neighbouring Rh", "isotope": "73Ge", "quadrupole_coupling_size_MHz": 46.9, "highest_NQR_line_MHz": 7.53}}}, "ground_state": {"method": "r²SCAN", "program": "our DFT code", "energy_above_hull_meV_per_atom": 0, "magnetic_order": "none"}, "notes_on_the_results": {"notes": ["By Löwdin's projections, Ge2's p orbital along the axis of Vzz holds 1.03 electrons, and the two across it 0.92 each on average; Ge3's p orbital along the axis of Vzz holds 1.03 electrons, and the two across it 0.93 each on average; Ge4's p orbital along the axis of Vzz holds 1.03 electrons, and the two across it 0.90 each on average. These counts move charge from anions to cations, so they compare only between sites with like neighbours, and to about 0.03 electron. In our tests an imbalance of under 0.2 electron followed the gradient poorly.", "The gradient at Ni1, Ni2 and Ni3 is less sure than the known error says. In our repeats of gradients over 0.3 × 10²¹ V/m² that passed our other checks, our DFT code's and VASP's sizes differed by over a quarter at 17 of 48 sites of Ni and 12 of 44 of Ir, against 4% of all others.", "At Ni1, Ni2, Ni3 and Rh, a coarser mesh of k-points may change the gradient by up to a quarter, or by 0.04 × 10²¹ V/m² where it is small.", "Where the asymmetry is near 1, Vzz's sign and axis say little."]}, "run_times": {"this_property": ["Our DFT code, r²SCAN single point with electric field gradients, 2 runs (8 atoms): 35 s (1,728 k-points) and 82 s (3,520 k-points) on 16 vCPUs (AMD EPYC).", "Our DFT code, r²SCAN single point (8 atoms, 770 k-points): 29 s on 16 vCPUs (AMD EPYC).", "Together these used 39 vCPU-minutes."]}}